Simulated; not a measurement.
{"formula": "NaLa2IrO6", "space_group": "P2_1/c", "property": "dielectric response", "method": {"name": "r²SCAN finite displacements for the vibrations and the Born charges, by forces and Berry phases, and HSE06 perturbation theory for the electronic permittivity, at 0 K, in its magnetic order and averaged over that order's domains", "program": "dft", "known_error": "In our tests of this method on magnetic insulators in which HSE06 gave a value, most of them with a U, the electronic permittivity was typically 5% from the measured one (12 crystals, whose mean errors reached 10%), and the static one typically 7% (15, many measured at room temperature, whose mean errors reached 21%), but no tested crystal had a moment on a 4d or 5d metal."}, "notes": ["Perturbation theory here doesn't take r²SCAN with spin, so the electronic permittivity is HSE06's, on the same structure.", "The indices and the reflectance, at normal incidence, hold well below the gap and above the vibrations, and the polarisability is by Clausius and Mossotti's relation. A single permittivity is a mean over directions, and the single index and the reflectance follow from the mean electronic permittivity. The principal indices are listed lowest first, and the birefringence is their spread.", "Tensors have x along a and y in the plane of a and b, and a Born tensor is that of the atom at its site's listed position, with a row for each direction of the field. An element's sites are numbered in the structure's order.", "The listed frequencies are harmonic, at Γ and transverse, with each degenerate set given once. Stability away from Γ wasn't calculated.", "The values leave out spin–orbit coupling.", "The remaining notes are on the crystal's structure and ground state.", "The magnetic orders were compared without spin–orbit coupling, which is strong on Ir, and can change which is lowest.", "r²SCAN can choose the wrong magnetic order, or give one to a crystal that really has none."], "caution": "Some of these results are doubtful; see the notes after them.", "values": {"static_permittivity": 18.8, "electronic_permittivity": 4.81, "ionic_permittivity": 14.0, "refractive_index": 2.19, "principal_refractive_indices": [2.112, 2.229, 2.239], "birefringence": 0.127, "reflectance_below_the_gap": 0.14, "electronic_polarisability_Å3_per_formula_unit": 17.9, "static_permittivity_tensor": [[20.1, 0, 0.4], [0, 17.8, 0], [0.4, 0, 18.4]], "electronic_permittivity_tensor": [[4.78, 0, 0.24], [0, 5.01, 0], [0.24, 0, 4.64]], "born_charges_e": [{"site": "Na", "mean": 1.27, "tensor": [[1.23, 0.03, -0.13], [-0.18, 1.35, 0.08], [0.14, 0, 1.21]]}, {"site": "La", "mean": 4.27, "tensor": [[4.47, 0.06, 0.38], [0.45, 4.37, 0.31], [-0.11, 0.59, 3.97]]}, {"site": "Ir", "mean": 4.59, "tensor": [[4.4, 0.92, 0.16], [1.45, 4.94, 0.61], [0.96, 0.7, 4.45]]}, {"site": "O1", "mean": -2.34, "tensor": [[-2.97, 0.08, -0.61], [0.08, -1.99, 0.16], [-0.53, -0.1, -2.07]]}, {"site": "O2", "mean": -2.53, "tensor": [[-2.05, -0.62, -0.52], [-0.56, -3.39, -0.79], [-0.53, -0.67, -2.15]]}, {"site": "O3", "mean": -2.33, "tensor": [[-2.27, 0.27, 0.74], [0.34, -2.14, 0.31], [0.62, 0.44, -2.57]]}], "infrared_active_frequencies_cm-1": [71, 92, 104, 126, 127, 135, 138, 144, 155, 231, 236, 258, 259, 269, 287, 287, 290, 310, 312, 321, 337, 337, 346, 382, 397, 425, 451, 550, 551, 553, 563, 565, 603], "permittivity_that_each_adds": [0.07, 0.11, 0.59, 2.92, 0.1, 0.11, 0.72, 2.37, 1.06, 0.34, 0.15, 0.0, 0.21, 0.01, 0.0, 0.37, 0.31, 0.03, 0.19, 0.27, 0.77, 0.27, 0.44, 0.96, 0.25, 0.02, 0.01, 0.31, 0.41, 0.26, 0.08, 0.13, 0.12], "other_optical_frequencies_cm-1": [90, 91, 120, 128, 133, 149, 191, 202, 224, 231, 258, 264, 320, 353, 353, 383, 391, 435, 530, 556, 578, 605, 647, 680], "highest_polar_longitudinal_frequency_cm-1": 693}, "structure": {"cell": {"a": 5.586, "b": 5.924, "c": 9.691, "beta": 123.44}, "sites": [["Na", "2a", 0, 0, 0], ["La", "4e", 0.2293, 0.0663, 0.744], ["Ir", "2d", 0.5, 0, 0.5], ["O", "4e", 0.1552, 0.1763, 0.449], ["O", "4e", 0.2806, 0.7247, 0.4441], ["O", "4e", 0.3666, 0.0398, 0.2635]], "relaxed_in": "r²SCAN", "starting_structure": "a measured one from the Crystallography Open Database"}, "ground_state": {"method": "r²SCAN", "program": "dft", "energy_above_hull_meV_per_atom": 0, "magnetic_order": "antiferromagnetic"}, "notes_on_the_results": {"notes": ["Of the 14.0 that the ions add to the mean permittivity, 2.92 comes from the vibration at 126 cm⁻¹ (kinetic energy 52% La, 36% Ir and 11% O) and 2.37 from that at 144 cm⁻¹ (53% La, 29% Ir and 16% O). The lowest vibration that adds 0.1 or more is at 92 cm⁻¹ (68% La and 25% Ir), and adds 0.11. The polar vibrations' mean frequency, weighted by what each adds and taken over inverse squares, is 165 cm⁻¹.", "The lowest optical vibration's kinetic energy is 64% La, 23% Ir and 11% O, and the highest one's 100% O.", "Where the gap without exact exchange is narrow or closed, as it is here, HSE06's electronic permittivity can be far off.", "The structure's symmetry forbids piezoelectricity.", "For comparison, the crystal was relaxed again and calculated wholly in PBEsol, with a U of 2.5 eV on Ir. Its volume there is 1.4% smaller. Its gap on the k-mesh is then 0.58 eV. That gives a mean electronic permittivity of 7.16 and a static one of 21.3, with the lowest vibration at 70 cm⁻¹. That relaxation, and any run in PBEsol with phonons or Berry phases, count in this record's times, but not in its values.", "The remaining notes are on the crystal's structure and ground state.", "Without a U, the gap in r²SCAN of a compound with moments on an open d shell can be several times too narrow.", "By the formula's charges, its Ir has four 5d electrons, and in an octahedron spin–orbit coupling usually leaves such an ion with no moment (J = 0). So the real crystal may well have no moments on Ir, and no order of them. In our tests K₂OsBr₆ and Ba₂YIrO₆ kept their moments even with the coupling, though both are really non-magnetic (Warzanowski et al., doi:10.1103/PhysRevB.108.125120, 2023; and Hammerath et al., arXiv:1707.06027, 2017)."]}, "run_times": {"this_property": ["r²SCAN finite-difference Γ-point phonons with their ground state (40 atoms, 84 k-points, spin-polarised): 2.3 h on 16 vCPUs (Intel Xeon).", "r²SCAN single point with Berry-phase polarisation, 61 runs (40 atoms, 140 k-points, spin-polarised): 88 s to 10 min each on 16 vCPUs, summing to 4.1 h.", "HSE06 single point (40 atoms, 16 k-points, spin-polarised): 3.2 min on 16 vCPUs (Intel Xeon).", "HSE06 DFPT permittivity and Born charges with their ground state (40 atoms, 16 k-points, further k-points of its own for the field's response, spin-polarised): 29 min on 32 vCPUs (Intel Xeon).", "PBEsol+U single point, 2 runs (40 atoms, 16 k-points, spin-polarised): 43 to 44 s each on 4 vCPUs (AMD EPYC).", "PBEsol+U single point, 2 runs (40 atoms, spin-polarised): 78 s (84 k-points) and 88 s (96 k-points) on 16 vCPUs (AMD EPYC).", "PBEsol+U search for the lowest filling of the orbitals (40 atoms, 6 k-points, spin-polarised, light settings): 2.4 min on 4 vCPUs (AMD EPYC).", "PBEsol+U relaxation (40 atoms, 36 k-points, spin-polarised, 7 steps): 46 s on 16 vCPUs (AMD EPYC).", "PBEsol+U single point with band energies, 2 runs (40 atoms, 84 k-points, spin-polarised): 1.9 min (bands at 29 k-points) and 3.4 min (bands at 110 k-points) on 16 vCPUs (AMD EPYC).", "PBEsol+U DFPT Γ-point phonons, permittivity and Born charges with their ground state (40 atoms, 84 k-points, further k-points of its own for the field's response, spin-polarised): 40 min on 16 vCPUs (AMD EPYC).", "Together these used 133 vCPU-hours."]}}